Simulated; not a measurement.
{"material": "bilayer La₂PI₂", "family": "bilayers of layered halides, oxides and other crystals", "design": {"layer": "La2PI2"}, "joint": "bilayer La₂PI₂", "method": "Two layers in vacuum, at 0 K, with their atoms and lattice relaxed in r²SCAN+rVV10 (PAW, 500 eV, and 700 eV for the lattice). They are also pressed up to 1.2 Å closer and relaxed again, and the lower minimum is kept. Stiffnesses are those between the layers' centres of mass, with each plane of atoms free to move as a whole, and that for shear is the mean of two directions. The parted layers keep the joint's lattice. Where a crystal has two unlike gaps that alternate, only one is calculated. Band gaps are found on a k-mesh, where any spin–orbit shift is r²SCAN's, and any shift to HSE06 is interpolated from a mesh that may be coarser. Energies and forces have no spin–orbit coupling or dipole correction. No other stacking, magnetic order or charge-density wave is sought.", "check_against_measurements": {"summary": "The gap was compared with those of 43 bulk crystals (Crystallography Open Database), 36 of them with halogens outermost. On the 40 that gave a value it was 0.02 Å too wide on average, and 0.11 Å off in a change between two of them, against 1.0 Å for predicting none. Only three had gaps under 2 Å, which came out about 0.16 Å too narrow, and without them the error is 0.09 Å against 0.46. All but one had at most 8 atoms in a layer's cell, as only half of the list does. The comparison leaves out hydroxides, which are unchecked, and five layers with pnictogens outermost that had been compared earlier, one of which was 1.1 Å wider than its bulk crystal. The stiffnesses were compared with 13 crystals' each, nearly all from a bulk crystal's elastic constants or vibrations, which needn't be a bilayer's. A change in the shear stiffness was off by a factor of 2.3, against 2.7 for predicting none, and one in the normal stiffness by a factor of 2.6, which is no better than predicting none. Without that same pnictogen the factors are 1.5 and 1.9. The work of separation is unchecked.", "properties": {"gap between the layers": {"bar": "met", "least_change_taken_as_resolved": "0.35 Å"}}, "failed": {"normal stiffness": "an error in a change of 0.96 in the logarithm, against a bar of 0.25 and 0.88 for predicting no change"}}, "caution": "Some of these results are doubtful; see the notes after them.", "start": "The layers began as they lie in a library's structure of the crystal, in space group 164, which a learned potential had relaxed. Their gap began at 3.80 Å. Once relaxed, they were pressed 1.2 Å closer and relaxed again, which led to the same energy, within 0.002 J/m².", "spins": "The calculation has no spin polarisation, since parallel spins didn't lower the energy of one layer, as it began, by over 5 meV a cell.", "k_mesh": [14, 14], "values": {"normal_stiffness_GPa_per_nm": 33.9, "breathing_mode_per_cm": 18.1, "breathing_mode_share_of_rigid_motion": 0.99, "shear_stiffness_GPa_per_nm": 8.0, "shear_modes_per_cm": [8.8, 8.8], "gap_between_outermost_nuclei_angstrom": 3.433, "nearest_atoms": "I–I", "nearest_distance_angstrom": 4.24, "work_of_separation_J_per_m2": 0.214, "rigid_pull_angstrom_and_J_per_m2": [[-0.3565, 0.035], [-0.1765, 0.0072], [0.0035, 0.0], [0.1835, 0.0055], [0.3635, 0.018], [0.5435, 0.0341], [0.7235, 0.0512], [0.9035, 0.0681], [1.0835, 0.0838]], "one_layer_as_it_lies_in_the_joint": {"method": "r²SCAN+rVV10 without spin–orbit coupling", "band_gap_eV": 0}, "bilayer": {"method": "r²SCAN+rVV10 without spin–orbit coupling", "band_gap_eV": 0}}, "structure_before_relaxing": {"lattice_angstrom": [[4.368, 0.0, 0.0], [-2.184, 3.7828, 0.0], [0.0, 0.0, 34.56]], "symbols": ["La", "La", "P", "I", "I", "La", "La", "P", "I", "I"], "positions_angstrom": [[0.0, 2.522, 10.074], [2.184, 1.261, 13.262], [0.0, 0.0, 11.668], [2.184, 1.261, 7.958], [0.0, 2.522, 15.379], [0.0, 2.522, 21.298], [2.184, 1.261, 24.486], [0.0, 0.0, 22.892], [2.184, 1.261, 19.181], [0.0, 2.522, 26.602]], "layer": [0, 0, 0, 0, 0, 1, 1, 1, 1, 1]}, "structure": {"lattice_angstrom": [[4.3217, 0.0, 0.0], [-2.1609, 3.7427, 0.0], [0.0, 0.0, 34.56]], "symbols": ["La", "La", "P", "I", "I", "La", "La", "P", "I", "I"], "positions_angstrom": [[0.0, 2.495, 10.205], [2.161, 1.248, 13.432], [0.0, 0.0, 11.818], [2.161, 1.248, 8.072], [0.0, 2.495, 15.562], [0.0, 2.495, 21.124], [2.161, 1.248, 24.352], [0.0, 0.0, 22.738], [2.161, 1.248, 18.995], [0.0, 2.495, 26.485]], "layer": [0, 0, 0, 0, 0, 1, 1, 1, 1, 1]}, "notes_on_the_results": {"warnings": ["The lack of a band gap may be false. Many crystals with a partly filled d shell owe theirs to opposed spins, ordered orbitals or a distortion, and none of those was sought."]}, "run_times": ["r²SCAN+rVV10 single points (5 atoms): 14 s on 4 vCPUs (AMD EPYC).", "r²SCAN+rVV10 single points (5 atoms): 10 s on 16 vCPUs (AMD EPYC).", "r²SCAN+rVV10 relaxation of the lattice in the DFT code, 2 runs (10 atoms): 78 to 82 s each on 16 vCPUs (AMD EPYC).", "r²SCAN+rVV10 relaxation (10 atoms): 8 s on 16 vCPUs (AMD EPYC).", "r²SCAN+rVV10 relaxation, 2 runs (5 atoms): 52 to 53 s each on 4 vCPUs (AMD EPYC).", "r²SCAN+rVV10 single points, 6 runs (10 atoms): 79 to 356 s each on 16 vCPUs (AMD EPYC).", "r²SCAN+rVV10 band edges, 2 runs (5 to 10 atoms): 5 to 10 s each on 16 vCPUs (AMD EPYC)."]}